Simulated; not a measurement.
{"formula": "Nd2Zn3Ge6", "space_group": "Cmcm", "property": "orbital make-up of the electronic states", "method": {"name": "r²SCAN, with Löwdin's projections of the states", "program": "our DFT code", "known_error": "In our tests on 61 crystals, our DFT code and VASP agreed within 0.05 eV on a centre and 1 point on a share nine times in ten, but another choice of orbitals often changes a share by 10 to 60% of itself, and typically moves a centre by 0.1 eV, or by 0.3 for an early metal's d and 0.7 for a metal's p."}, "notes": ["Our DFT code projects the states on free atoms' orbitals, made orthogonal by Löwdin's method, and our own script averages over energy, so counts and shares are approximate.", "A shell's centre is the mean energy of the middle 80% of its filled states, over all its element's atoms, and its marks are the means around their 10% and 90% points. Its count includes its share of the bonds, so a formally empty shell has one too.", "In our tests against measurement (in arXiv:1505.05245 and arXiv:2007.11150), r²SCAN put the d states of Zn and Cd 1.6 to 3.2 eV too high.", "Energies are from the Fermi level, and states are counted down to −17 eV. A shell may have gaps between its marks, so its centre is a mean and needn't be a level. Weight in a distant band can pull a mark far out, and the centre too.", "Densities of states are of both spins, and are converged to about 5%, except beside narrow peaks and in dips. Those at the Fermi level are averaged over about 0.1 eV, so beside a steep edge they take in its tail.", "The rest of the states lies in shells that aren't named, such as most elements' outer s, or in no orbital, as between the atoms. Most metals' empty p shells aren't projected on, so their neighbours' counts and shares take in part of that weight.", "The d shell of Nd is wide enough to take in part of the neighbours' states, so its weight in the filled states and at the Fermi level can be too high.", "The remaining notes are on the crystal's structure and ground state.", "Nd is calculated as trivalent, with its 4f electrons held in the core, so their moment and levels are left out. Its PAW file is pslibrary's, regenerated with an added f projector that was set by agreement with VASP."], "values": {"filled_shells": {"Nd 5d": {"electrons_per_atom": 2.4, "centre_eV": -3.09, "lower_mark_eV": -8.4, "upper_mark_eV": -0.8}, "Zn 3d": {"electrons_per_atom": 9.9, "centre_eV": -8.02, "lower_mark_eV": -8.4, "upper_mark_eV": -7.7}, "Ge 4s": {"electrons_per_atom": 1.4, "centre_eV": -8.91, "lower_mark_eV": -11.6, "upper_mark_eV": -4.2}, "Ge 4p": {"electrons_per_atom": 3.0, "centre_eV": -3.39, "lower_mark_eV": -8.0, "upper_mark_eV": -1.1}}, "states_at_the_fermi_level_per_eV_per_atom": 0.19, "mean_states_per_eV_per_atom_in_ranges_from_the_fermi_level": {"−1.5 to 0 eV": 0.25, "−0.3 to 0 eV": 0.19, "0 to 0.3 eV": 0.2, "0 to 1.5 eV": 0.34}, "shares_at_the_fermi_level_percent": {"Ge 4p": 50, "Nd 5d": 33, "Ge 4s": 8, "Zn 3d": 1, "the rest": 8}, "states_at_the_fermi_level_per_eV_per_atom_of_its_element": {"Nd 5d": 0.35, "Zn 3d": 0.009, "Ge 4s": 0.027, "Ge 4p": 0.18}}, "structure": {"cell": {"a": 5.922, "b": 24.724, "c": 5.914}, "sites": [["Nd", "4c", 0, 0.1067, 0.25], ["Nd", "4c", 0, 0.3936, 0.25], ["Zn", "4c", 0, 0.6601, 0.25], ["Zn", "8e", 0.237, 0, 0], ["Ge", "4c", 0, 0.5585, 0.25], ["Ge", "4c", 0, 0.9327, 0.25], ["Ge", "16h", 0.2148, 0.2014, 0.5349]], "relaxed_in": "r²SCAN", "starting_structure": "a measured one from the Crystallography Open Database"}, "ground_state": {"method": "r²SCAN", "program": "our DFT code", "energy_above_hull_meV_per_atom": 6, "magnetic_order_without_4f_moments": "none"}, "notes_on_the_results": {"notes": ["Within 1.5 eV of the Fermi level the density of states, per eV and atom and averaged over about 0.1 eV, is highest (0.62) at +1.25 eV. Within 1.5 eV of the Fermi level it is lowest (0.16) at +0.70 eV."]}, "run_times": {"this_property": ["Our DFT code, r²SCAN single point with density of states (22 atoms, 6×6×6 k-mesh, 1,584-point k-mesh for the density of states): 2.5 min on 16 vCPUs (AMD EPYC)."]}}